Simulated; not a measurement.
{"formula": "Ta2RuPtSn2", "space_group": "I-42d", "property": "point defect", "of": {"defect": "Sn vacancy"}, "method": {"name": "r²SCAN supercell at one k-point, searched from several starting structures in PBEsol, corrected for its size, and set against HSE06's band edges", "program": "VASP 6.6.1, with our DFT code for the band edges and the permittivity, and pydefect 0.10.1 for the correction"}, "notes": ["Charges from +2 to −4 were calculated, in a supercell of 60 atoms whose images lie 11.6 Å apart. There, at one mean-value k-point, away from Γ, VASP relaxed 17 defect structures with PBEsol, and then, with r²SCAN, the best at each charge that the defect held. A relaxation stops, often at its first step in the second functional, once it is predicted to gain under 4 meV more in the first or 8 meV in the second, and that gain is counted. One that runs out of steps may have up to 50 meV left. The size correction (after Kumagai and Oba) uses a static permittivity of 27 to 28 by axis.", "The remaining notes are on the crystal's structure and ground state.", "In an intermetallic compound, boride, carbide or silicide of a transition metal, the gap in r²SCAN can be too wide as well as too narrow."], "caution": "Some of these results are doubtful; see the notes after them.", "structure": {"cell": {"a": 6.205, "c": 12.374}, "sites": [["Ta", "8d", 0.2424, 0.25, 0.125], ["Ru", "4a", 0, 0, 0], ["Pt", "4b", 0, 0, 0.5], ["Sn", "8d", 0.7547, 0.25, 0.125]], "relaxed_in": "r²SCAN", "starting_structure": "a calculated one from the Open Quantum Materials Database"}, "values": {"host_band_gap_eV": 1.44, "stable_charges": [2, 1, 0, -1, -2, -3], "further_charges_may_be_stable": true, "transition_levels": [{"charges": "+2/+1", "above_valence_band_eV": null, "below_conduction_band_eV": null}, {"charges": "+1/0", "above_valence_band_eV": 0.62, "below_conduction_band_eV": 0.83}, {"charges": "0/-1", "above_valence_band_eV": 0.85, "below_conduction_band_eV": 0.6}, {"charges": "-1/-2", "above_valence_band_eV": 0.97, "below_conduction_band_eV": 0.47}, {"charges": "-2/-3", "above_valence_band_eV": 1.24, "below_conduction_band_eV": 0.21}], "formation_energy_with_fermi_level_at_valence_band_top_eV": {"+2": null, "+1": 3.88, "0": 4.5, "-1": 5.35, "-2": 6.32, "-3": 7.55}, "formation_energy_with_fermi_level_in_mid_gap_eV": 4.5, "growth_for_these_energies": {"favours_the_defect": "most", "chemical_potentials_from_elements_at_0_K_eV": {"Sn": -0.29}, "in_equilibrium_with": ["solid TaPt (structure by analogy)", "solid TaRu from our own calculations"]}, "opposite_growth": {"chemical_potentials_from_elements_at_0_K_eV": {"Sn": 0.0}, "in_equilibrium_with": ["elemental Sn"], "adds_to_formation_energy_eV": 0.29}, "unpaired_electrons": {"+2": 0, "+1": 1, "0": 0, "-1": null, "-2": null, "-3": 1}, "capture_of_a_carrier": {"charge_before": 1, "captures": "electron", "zero_phonon_line_eV": 0.83, "relaxation_energy_eV": 0.1, "mean_phonon_energy_meV": null, "huang_rhys_factor": null, "classical_barrier_to_nonradiative_capture_eV": null, "emission_peak_if_radiative_eV": 0.73, "emission_width_at_300_K_eV": 0.17}}, "ground_state": {"method": "r²SCAN", "program": "our DFT code", "energy_above_hull_meV_per_atom": 0, "magnetic_order": "none"}, "notes_on_the_results": {"notes": ["Aligned by the mean electrostatic potential, HSE06's valence-band top lies 0.24 eV below r²SCAN's, and its conduction-band bottom 0.15 eV above r²SCAN's, whose gap is 1.05 eV with the supercell's settings. These values leave out spin–orbit coupling, which narrows the ground state's gap by 0.05 eV. Unless it is said below, a deep level stays put while those edges move, so its depth changes by that edge's shift.", "At a charge of 0, its 2 nearest Ru (at first 2.67 Å away) move about 0.1 Å inwards, its 2 nearest Pt (at first 2.70 Å away) move about 0.05 Å inwards, and its 6 nearest Ta (at first 3.03 to 3.18 Å away) move by under 0.05 Å on average. At a charge of −1, with one unpaired electron and 45% of the atoms' spin on four Ta, its 2 nearest Ru (at first 2.67 Å away) move about 0.05 Å inwards, its 2 nearest Pt (at first 2.70 Å away) move about 0.05 Å inwards, and its 6 nearest Ta (at first 3.03 to 3.18 Å away) move about 0.05 Å inwards. At a charge of +1, with one unpaired electron, its 2 nearest Ru (at first 2.67 Å away) move about 0.1 Å inwards, its 2 nearest Pt (at first 2.70 Å away) move about 0.05 Å inwards, and its 6 nearest Ta (at first 3.03 to 3.18 Å away) move by under 0.05 Å on average. At a charge of +2, its 2 nearest Ru (at first 2.67 Å away) move about 0.1 Å inwards, its 2 nearest Pt (at first 2.70 Å away) move about 0.1 Å inwards, and its 6 nearest Ta (at first 3.03 to 3.18 Å away) move about 0.05 Å outwards. At a charge of −2, with two unpaired electrons and 64% of the atoms' spin on five Ta, its 2 nearest Ru (at first 2.67 Å away) move by under 0.05 Å on average, its 2 nearest Pt (at first 2.70 Å away) move about 0.05 Å inwards, and its 6 nearest Ta (at first 3.03 to 3.18 Å away) move about 0.05 Å inwards.", "At a charge of +1 the defect can capture an electron from the conduction-band bottom, which frees 0.83 eV. The atoms then move, by 1.9 amu^½ Å in mass-weighted distance, and give 0.10 eV to phonons, so the emission peaks at 0.73 eV. Of that relaxation, 0.03 eV is the correction for the cell's size, mostly for the ions' polarisation beyond it. The motion and its forces are only those within the cell. They relax too little within the cell for the phonons' energy to be told from noise, but by a classical estimate the band is 0.17 eV wide at half its height at 300 K. As it came, that energy is 16 meV, for a Huang–Rhys factor of 6.0, which is only for information. The two states' parabolas cross 1.4 eV up, which is the classical barrier to capture without light. Any error in HSE06's gap passes into these energies. With so little relaxation the barrier can't be told from noise either. In our tests in GaN, this method's emission peaks were 0.15 to 0.9 eV too low.", "The spin isn't settled, since with three unpaired electrons the charge of −1 lies only about 0.08 eV higher than with one; and with no unpaired electrons the charge of −2 lies only about 0.07 eV higher than with two. This method has missed carriers that trap themselves on low-spin Co in its oxides, so it may miss one on Pt and Ru here, and a level near a band edge may in truth be deeper. That near the conduction-band bottom, and at so high a charge, (−2/−3) may not lie in the gap at all, given the error of the correction for the cell's size.", "The energy at a charge of −4 turns on whether one of its orbitals shifts with a band edge from r²SCAN to HSE06, so neither that nor its levels are settled. Whether a charge more negative than −3 is stable isn't known, since that turns on an energy that this method can't give.", "These numbers aren't settled, and are only for information. With the Fermi level at the valence-band top, the formation energy came out at 3.43 eV at a charge of +2 and 8.96 eV at −4. Counted from the valence-band top, the runs put the level (+2/+1) at 0.45 eV and the level (−3/−4) at 1.41 eV.", "The energy at a charge of +2 and the levels beside it aren't settled, since they turn on whether one of its orbitals shifts with a band edge from r²SCAN to HSE06. The charges 0 and −1 are stable by 0.11 eV at most, which is within this method's error, so they may not all be stable. Its structure at a charge of −3 isn't described here, and may differ by bonds that are broken or made. Each charge's spin was chosen at a k-point that splits degenerate levels, and in PBEsol unless another came close there, so a higher one may be the true one."], "on_the_method": {"known_error": "This sort of defect wasn't checked systematically, but donors' levels deeper than 0.1 eV were 0.4 eV from measured ones on average, and anion vacancies' 0.6 eV; formation energies were 0.5 eV off for Schottky and Frenkel pairs, nearly all in halides, and a like calculation of neutral oxygen vacancies was 0.8 eV off."}}, "run_times": {"this_property": ["Our DFT code, r²SCAN single point (12 atoms, 36 k-points): 12 s on 4 vCPUs (Intel Xeon).", "Our DFT code, HSE06 single point with band energies (12 atoms, 75 k-points, bands at 4 k-points): 81 s on 16 vCPUs (AMD EPYC).", "Our DFT code, r²SCAN single point with band energies (12 atoms, 75 k-points, bands at 4 k-points): 10 s on 4 vCPUs (Intel Xeon).", "Our DFT code, r²SCAN DFPT Γ-point phonons, permittivity and Born charges with their ground state (12 atoms, 5×5×5 k-mesh, further k-points of its own for the field's response): 80 s on 16 vCPUs (AMD EPYC).", "pydefect, finite-size charge corrections, 23 runs: 1 to 3 s each on 4 vCPUs (AMD EPYC), summing to 44 s.", "Its runs, timed or not, include those on the perfect crystal, and any on an element, but not those behind its hull of competing phases."]}}